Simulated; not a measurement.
{"formula": "Cs2LiP", "space_group": "Cmcm", "property": "band gap", "method": {"name": "HSE06, without phonons or spin–orbit coupling, but for the values that name the coupling", "program": "dft", "known_error": "In our tests on 150 semiconductors to which it gave 1 to 4 eV, HSE06 missed the measured gap by 0.3 eV on average, and was up to about 1 eV too narrow in ionic ones."}, "structure": {"cell": {"a": 11.03, "b": 7.836, "c": 6.354}, "sites": [["Cs", "8g", 0.1671, 0.3578, 0.25], ["Li", "4a", 0, 0, 0], ["P", "4c", 0, 0.7726, 0.25]], "relaxed_in": "r²SCAN+rVV10", "starting_structure": "a calculated one from the Alexandria database"}, "values": {"band_gap_eV": 1.78, "gap_type": "direct", "valence_top_at": "Γ", "conduction_bottom_at": "Γ", "least_direct_gap_eV": 1.78, "band_gap_with_spin_orbit_eV": 1.78}, "ground_state": {"method": "r²SCAN+rVV10", "program": "dft", "energy_above_hull_meV_per_atom": 0, "band_gap_eV": 1.55, "magnetic_order": "none"}, "notes_on_the_results": {"notes": ["Spin–orbit coupling doesn't change the gap in r²SCAN on this structure, and so is taken not to change HSE06's."]}, "run_times": {"this_property": ["HSE06 single point with band energies (8 atoms, 36 k-points, bands at 4 k-points): 24 s on 16 vCPUs (Intel Xeon).", "r²SCAN single point, 2 runs (8 atoms): 6 s (36 k-points) and 18 s (144 k-points) on 4 vCPUs (Intel Xeon).", "r²SCAN single point with band energies, 2 runs (8 atoms, 36 k-points): 7 s (bands at 4 k-points) and 22 s (bands at 53 k-points) on 4 vCPUs (Intel Xeon).", "r²SCAN+SOC single point with band energies (8 atoms, 36 k-points, with a search for the band edges over many further k-points): 6 s on 16 vCPUs (AMD EPYC).", "Together these used 12 vCPU-minutes.", "Of these, the runs added for a study of the band edges with spin–orbit coupling (methods run: r²SCAN, r²SCAN+SOC) used 5.1 vCPU-minutes.", "A calculation may also rest on runs that weren't added for it."]}}